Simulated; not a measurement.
{"formula": "PNF2", "space_group": "Cmc2_1", "property": "point defect", "of": {"defect": "F vacancy"}, "method": {"name": "HSE06 supercell at one k-point, with the atoms held where r²SCAN+rVV10 left them after a search in PBEsol, and corrected for its size", "program": "VASP 6.6.1, with our DFT code for the band gap and the permittivities, and pydefect 0.10.1 for the correction", "known_error": "Seven anion vacancies' levels were 0.5 eV from measured ones on average."}, "notes": ["Charges from +1 to −1 were calculated, in a supercell of 64 atoms whose images lie 9.8 Å apart. There, at one mean-value k-point, away from Γ, VASP relaxed five defect structures with PBEsol, and then, with r²SCAN+rVV10, the best at each charge that the defect held. A relaxation stops, often at its first step in the second functional, once it is predicted to gain under 4 meV more in the first or 8 meV in the second, and that gain is counted. One that runs out of steps may have up to 50 meV left. The size correction (after Kumagai and Oba) uses a static permittivity of 2.6 to 4.9 by axis.", "The remaining notes are on the crystal's structure and ground state.", "The gap of a halide in r²SCAN+rVV10 is typically 25 to 35% too narrow, by our tests."], "caution": "Some of these results are doubtful; see the notes after them.", "values": {"host_band_gap_eV": 7.66, "stable_charges": [1, 0, -1], "further_charges_may_be_stable": true, "transition_levels": [{"charges": "+1/0", "above_valence_band_eV": 2.1, "below_conduction_band_eV": 5.56}, {"charges": "0/-1", "above_valence_band_eV": 3.98, "below_conduction_band_eV": 3.68}]}, "structure": {"cell": {"a": 8.373, "b": 5.143, "c": 4.907}, "sites": [["P", "4a", 0, 0.144, 0], ["N", "4a", 0, 0.0999, 0.3135], ["F", "8b", 0.1399, 0.3279, 0.9304]], "relaxed_in": "r²SCAN+rVV10", "starting_structure": "a calculated one from the Materials Project"}, "ground_state": {"method": "r²SCAN+rVV10", "program": "our DFT code", "energy_above_hull_meV_per_atom": 0, "magnetic_order": "none"}, "notes_on_the_results": {"notes": ["VASP then ran HSE06 on three of the defect's structures and on the perfect cell, with the atoms held. Those are the states that were stable in r²SCAN or might become so, and the hybrid hasn't tested any other charge. The valence-band top is the perfect cell's highest level, moved by r²SCAN's step from its k-point to the true top, and the gap of 7.7 eV is HSE06's by our DFT code.", "As the Fermi level rises through the gap, the defect's charge goes from +1 to 0, then −1. (+1/0) lies 2.10 eV above the valence-band top and 5.56 eV below the conduction-band bottom. (0/−1) lies 3.98 eV above the valence-band top and 3.68 eV below the conduction-band bottom.", "Counting from the valence-band top, the study from r²SCAN+rVV10's energies, in the same gap, has (+1/0) at 2.03 eV; (0/−1) at 4.03 eV.", "At a charge of +1, its nearest P (at first 1.54 Å away) moves about 0.5 Å outwards. At a charge of 0, with one unpaired electron and 69% of the atoms' spin on one P and one N, its nearest P (at first 1.54 Å away) moves about 0.05 Å inwards. At a charge of −1, its nearest P (at first 1.54 Å away) moves about 0.35 Å inwards.", "The study in r²SCAN has these doubts, which the hybrid hasn't tested. With the Fermi level at the conduction-band bottom, N on F's site and a distant vacancy of N together cost 2.4 eV less, so there this vacancy may turn into such a pair.", "HSE06 often makes so wide a gap too narrow, by a few tenths of an eV or, in the widest, by over 2 eV, so levels may lie further from one edge or both than is given, and one just inside the true gap may be missed."]}, "run_times": {"this_property": ["Our DFT code, r²SCAN single point, 2 runs (8 atoms): 6 s (96 k-points) and 10 s (392 k-points) on 4 vCPUs (AMD EPYC).", "Our DFT code, r²SCAN single point with band energies, 2 runs (8 atoms, 96 k-points): 6 s (bands at 12 k-points) and 12 s (bands at 113 k-points) on 4 vCPUs (AMD EPYC).", "Our DFT code, HSE06 single point with band energies (8 atoms, 64 k-points, bands at 3 k-points): 26 s on 16 vCPUs (AMD EPYC).", "Our DFT code, r²SCAN single point with band energies (8 atoms, 180 k-points, bands at 4 k-points): 5 s on 4 vCPUs (AMD EPYC).", "Our DFT code, r²SCAN DFPT Γ-point phonons, permittivity and Born charges with their ground state (8 atoms, 96 k-points, further k-points of its own for the field's response): 13 s on 16 vCPUs (AMD EPYC).", "pydefect, finite-size charge corrections, 6 runs: 2 to 3 s each on 4 vCPUs, summing to 13 s.", "Its runs, timed or not, include those on the perfect crystal, and the semilocal search for the defect's structures."]}}